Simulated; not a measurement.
{"formula": "AgAlSiSe4", "space_group": "I-4", "property": "point defect", "of": {"defect": "Al on Si's site"}, "method": {"name": "HSE06 supercell at one k-point, with the atoms held where r²SCAN+rVV10 left them after a search in PBEsol, and corrected for its size", "program": "VASP 6.6.1, with our DFT code for the band gap and the permittivities, and pydefect 0.10.1 for the correction"}, "notes": ["Charges from +1 to −1 were calculated, in a supercell of 56 atoms whose images lie 11.5 Å apart. There, at one mean-value k-point, away from Γ, VASP relaxed seven defect structures with PBEsol, and then, with r²SCAN+rVV10, the best at each charge that the defect held. A relaxation stops, often at its first step in the second functional, once it is predicted to gain under 4 meV more in the first or 8 meV in the second, and that gain is counted. One that runs out of steps may have up to 50 meV left. The size correction (after Kumagai and Oba) uses a static permittivity of 8.5 to 8.7 by axis.", "Only the nearest neighbours are listed, so longer bonds may be left out.", "The remaining notes are on the crystal's structure and ground state.", "r²SCAN+rVV10 puts Cu's and Ag's filled d levels too high, so such a compound's gap is typically 0.6 to 1.1 eV too narrow, and can close."], "caution": "Some of these results are doubtful; see the notes after them.", "values": {"host_band_gap_eV": 2.94, "stable_charges": [0, -1], "further_charges_may_be_stable": true, "transition_levels": [{"charges": "0/-1", "above_valence_band_eV": null, "below_conduction_band_eV": null}]}, "structure": {"cell": {"a": 5.766, "c": 10.184}, "sites": [["Ag", "2a", 0, 0, 0], ["Al", "2c", 0, 0.5, 0.25], ["Si", "2b", 0, 0, 0.5], ["Se", "8g", 0.2166, 0.2304, 0.6354]], "relaxed_in": "r²SCAN+rVV10", "starting_structure": "a guess, made by putting other elements into a structure that a learned potential had relaxed, and scaling its cell"}, "ground_state": {"method": "r²SCAN+rVV10", "program": "our DFT code", "energy_above_hull_meV_per_atom": 0, "magnetic_order": "none"}, "notes_on_the_results": {"notes": ["VASP then ran HSE06 on two of the defect's structures and on the perfect cell, with the atoms held. Those are the states that were stable in r²SCAN or might become so, and the hybrid hasn't tested any other charge. The valence-band top is the perfect cell's highest level, moved by r²SCAN's step from its k-point to the true top, and the gap of 2.9 eV is HSE06's by our DFT code.", "As the Fermi level rises through the gap, the defect's charge goes from 0 to −1. (0/−1) isn't settled: at a charge of 0, the search for a trapped hole found only one that has at most a quarter of its orbital on any one atom, and whose depth this method can't give. It isn't known whether the defect can turn positive.", "Counting from the valence-band top, the study from r²SCAN+rVV10's energies, in the same gap, has (0/−1) not settled.", "At a charge of −1, it has 4 Se at 2.37 Å, where Si had 4 Se at 2.29 Å.", "In HSE06 some of the charge is in a band at a charge of 0, so that state is left out.", "These further numbers aren't settled. A state at a charge of 0 isn't counted, since some of the charge is in a band. If it is counted, then by HSE06's own states, at 0 and −1, (0/−1) lies 0.24 eV above the valence-band top. The energy of a hole in a wide orbital depends on the cell. At its one k-point, the perfect crystal's highest filled level lies 0.09 eV below the valence-band top, and the hole gains up to 0.10 eV by exchange with itself.", "HSE06 often makes so wide a gap too narrow, by a few tenths of an eV or, in the widest, by over 2 eV, so levels may lie further from one edge or both than is given, and one just inside the true gap may be missed."], "on_the_method": {"known_error": "This sort of defect wasn't checked systematically, but donors' levels deeper than 0.1 eV were 0.3 eV from measured ones on average, and anion vacancies' 0.5 eV."}}, "run_times": {"this_property": ["Our DFT code, r²SCAN single point, 2 runs (7 atoms): 13 s (245 k-points) and 14 s (4×4×4 k-mesh) on 4 vCPUs (AMD EPYC).", "Our DFT code, r²SCAN single point with band energies, 2 runs (7 atoms, 4×4×4 k-mesh): 12 s (bands at 19 k-points) and 20 s (bands at 63 k-points) on 4 vCPUs (AMD EPYC).", "Our DFT code, HSE06 single point with band energies (7 atoms, 4×4×4 k-mesh, bands at 4 k-points): 25 s on 16 vCPUs (AMD EPYC).", "Our DFT code, r²SCAN single point with band energies (7 atoms, 5×5×5 k-mesh, bands at 4 k-points): 6 s on 4 vCPUs (AMD EPYC).", "Our DFT code, r²SCAN DFPT Γ-point phonons, permittivity and Born charges with their ground state (7 atoms, 5×5×5 k-mesh, further k-points of its own for the field's response): 29 s on 16 vCPUs (Intel Xeon).", "pydefect, finite-size charge corrections, 10 runs: 2 to 3 s each on 4 vCPUs, summing to 22 s.", "Its runs, timed or not, include those on the perfect crystal, and the semilocal search for the defect's structures."]}}